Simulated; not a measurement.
{"defect": "interstitial H", "place": "5.3 Å into the In₀.₅Ga₀.₅P from interface 1, the (001) interface of GaAs under In₀.₅Ga₀.₅P", "stack": "In₀.₅Ga₀.₅P on GaAs(001)", "series": ["interstitial H in a stack of In₀.₅Ga₀.₅P on GaAs(001), by its depth at interface 1, the (001) interface of GaAs under In₀.₅Ga₀.₅P"], "model": "The clean cell has 192 atoms and is 11.3 × 11.3 Å in the plane. It repeats 18 Å of GaAs and 16 Å of In₀.₅Ga₀.₅P, with no vacuum. The cell is a coherent (001) superlattice of 18 Å of GaAs and 16 Å of In₀.₅Ga₀.₅P, with GaAs's r²SCAN lattice constant in the plane (a = 5.668 Å). The In₀.₅Ga₀.₅P is compressed by 0.2%. An alloy is ordered, so that each site's four neighbours have their sublattice's mean composition, and its band edges differ somewhat from a random one's. Both interfaces have Ga–P bonds. It was built from the ideal lattices, and r²SCAN relaxed its atoms and its period.", "method": "Plane-wave PAW DFT in our DFT code, with waves that fade out about a cutoff of 510 eV and end at 561, the one k-point (¼, ¼, ¼) and 0.01 eV of Gaussian smearing. The meta-GGA r²SCAN and the screened hybrid HSE06 each relaxed all the atoms, at a fixed lattice. The learned potential PET-MAD, which knows no charge, relaxed 70 starts near this site and proposed 24 forms. Rough neutral single points, and then the relaxed states' orbitals, suggested which charges could be stable with the Fermi level between about -0.4 and 1.5 eV on HSE06's scale below. No charge past ±4 was tried, nor past ±2 in a cell that differs from the clean one only by an O atom or an added H. r²SCAN relaxed the likeliest forms, and some that were built by rule, with the charge +1, 0 or −1. In each charge that it held, it also relaxed any new form among the lowest two that another learned potential found from those forms and 32 or more distortions. That search had two rounds, whose starts and forms are counted together, repeats included. The second had more and other distortions, and handed up to twice as many forms to r²SCAN. HSE06 relaxed the lowest of them and further starts, with the charge +1, 0 or −1. Each charge's lowest state was then solved again, in every functional, with a free spin and a search for lower electronic states. A charge counts only if it stays at the defect. Its periodic images are removed by this study's own solution of Komsa and Pasquarello's model, with a Gaussian charge and a fitted dipole between layers of calculated permittivity, lined up at the far atoms. As a check, HSE06 relaxed each state again in a cell of twice the area, without that search. A layer's band edges are calculated apart, in the same functional on a k-mesh, and lined up by the potential at its inner atoms. They are the bulk material's, and lack a thin layer's confinement, though a monolayer's are those of the lone sheet. A crystal's have r²SCAN's shift from spin–orbit coupling, which nothing else has, and a glass's lie in the tails of its bands. No energy has vibrations or temperature.", "known_errors": "Against 10 measured levels of dangling bonds at Si and SiC under SiO₂, HSE06 was 0.58 eV off on average (28% of the gap). That failed our check, as it did no better between like cases than predicting no change. On Si its +1/0 levels were on average 0.31 eV too low (28%), and its 0/−1 levels 0.13 eV too high (12%). On SiC those of a C adatom over a second-layer C, which may not be the measured centre, were 2.01 eV too high (62%). Against 46 measured levels of main-group defects in bulk crystals, placed in the middle of such stacks' channels, HSE06 gave a value for 43, and was 0.13 eV off on average (7% of the gap). That missed our marks, but beat predicting no change between like cases. Against 24 measured levels of transition metals placed likewise, HSE06 was 0.18 eV off on average (13% of the gap). That passed our check. Against 7 measured valence offsets of heterojunctions, HSE06 was 0.12 eV off on average (23% of their size). That missed our marks, but beat predicting no change between like cases. HSE06's isotropic hyperfine couplings were a median of 22% from 9 measured ones. That missed our marks, but beat predicting no change between like cases. A 4×4 k-mesh moved r²SCAN's formation energies of seven defects by up to 0.03 eV (about 1%) in a stack on Si that is 12 Å wide, and a Si vacancy's by 0.18 eV (about 5%) in one of 11 Å. The search for forms had one round unless the method says two, and it can miss a lower one, above all in a glass. After one round, a harder search put some charge over 0.1 eV lower in r²SCAN in 18 of 70 random defects, by 0.55 eV on average (19% of those formation energies) and up to 1.3. After two, a third round did so in 8 of 50 others, by 0.47 eV on average (23% of those formation energies) and up to 1.0. A state with fewer than two unpaired electrons had our DFT code's light search for lower electronic states, and its standard one lowered none of 180 such states. In 139 defects, VASP's r²SCAN levels on the same structures differed by 0.02 eV on average (0.8% of the first layer's HSE06 gap).", "notes": ["In charge +1 it lies 4.0 Å into the In₀.₅Ga₀.₅P from interface 1, the (001) interface of GaAs under In₀.₅Ga₀.₅P.", "In charge −1 it lies 3.4 Å into the In₀.₅Ga₀.₅P from interface 1, the (001) interface of GaAs under In₀.₅Ga₀.₅P."], "conventions": "Edges, levels and orbitals count from each functional's own valence edge of GaAs, where that layer comes nearest to the defect. A formation energy has the Fermi level there, and exchanges atoms with H₂ molecules. Atoms keep their numbers in the clean stack. The near atoms' places count from the defect's centre, with z across the layers. Each is at its periodic image nearest that, so a bond may cross the cell's edge. An IAO charge is an atom's charge in our DFT code's intrinsic atomic orbitals. A distortion includes any shift of whole layers against each other, which so small a cell can exaggerate.", "band_edges_eV": {"HSE06": {"GaAs": {"valence": 0.0, "conduction": 1.25}, "In₀.₅Ga₀.₅P": {"valence": -0.36, "conduction": 1.4}}, "HISS": {"GaAs": {"valence": 0.0, "conduction": 1.62}, "In₀.₅Ga₀.₅P": {"valence": -0.39, "conduction": 1.76}}, "TASK": {"GaAs": {"valence": 0.0, "conduction": 1.56}, "In₀.₅Ga₀.₅P": {"valence": -0.33, "conduction": 1.78}}, "r²SCAN": {"GaAs": {"valence": 0.0, "conduction": 0.85}, "In₀.₅Ga₀.₅P": {"valence": -0.31, "conduction": 1.05}}, "G₀W₀ from HSE06, in the bulk crystal, on HSE06's scale, with no like correction to the defect's levels": {"known_error": "G₀W₀'s edges aren't shown to be better than the hybrids'. It has no vertex terms or vibrations, its gap of Si is 1.41 eV, or 26% over the 1.12 measured at room temperature, and a start from r²SCAN made seven crystals' gaps 6 to 15% narrower.", "GaAs": {"valence": -0.58, "conduction": 0.91}, "In₀.₅Ga₀.₅P": {"valence": -0.95, "conduction": 1.04}}}, "lowest held charges as the Fermi level rises through the gap of GaAs": {"HSE06": ["+1", "−1"], "HISS": ["+1", "−1"], "TASK": ["+1", "−1"], "r²SCAN": ["+1", "−1"]}, "charge_transition_levels": [{"charges": "+1/0", "eV": {"HSE06": 1.19, "HISS": 1.48, "TASK": 1.2, "r²SCAN": 0.93}, "against GaAs": {"in the gap": ["HSE06", "HISS", "TASK"], "over the conduction edge": ["r²SCAN"]}, "in_HSE06": {"both_charges_can_be_the_lowest": false, "mass_weighted_distortion_angstrom_root_u": 7.7, "note": "The two charges differ in their bonds, so the distortion and any relaxation energy include that rebonding, which may have a barrier.", "from the edges of GaAs, eV": {"over_valence": 1.19, "under_conduction": 0.06}, "from the edges of In₀.₅Ga₀.₅P, eV": {"over_valence": 1.54, "under_conduction": 0.22}, "at the fixed atoms of charge +1": {"vertical_level_eV": 1.51, "relaxation_energy_eV": 0.33}, "at the fixed atoms of charge 0": {"vertical_level_eV": 0.5, "relaxation_energy_eV": 0.69}, "eV in a cell of twice the area": 1.18}}, {"charges": "+1/−1", "eV": {"HSE06": 0.87, "HISS": 1.09, "TASK": 0.79, "r²SCAN": 0.63}, "against GaAs": {"in the gap": ["HSE06", "HISS", "TASK", "r²SCAN"]}, "in_HSE06": {"both_charges_can_be_the_lowest": true, "mass_weighted_distortion_angstrom_root_u": 9.5, "note": "The two charges differ in their bonds, so the distortion and any relaxation energy include that rebonding, which may have a barrier.", "from the edges of GaAs, eV": {"over_valence": 0.87, "under_conduction": 0.38}, "from the edges of In₀.₅Ga₀.₅P, eV": {"over_valence": 1.22, "under_conduction": 0.54}, "eV in a cell of twice the area": 0.86}}, {"charges": "0/−1", "eV": {"HSE06": 0.54, "HISS": 0.69, "TASK": 0.38, "r²SCAN": 0.34}, "against GaAs": {"in the gap": ["HSE06", "HISS", "TASK", "r²SCAN"]}, "in_HSE06": {"both_charges_can_be_the_lowest": false, "mass_weighted_distortion_angstrom_root_u": 7.0, "note": "The two charges differ in their bonds, so the distortion and any relaxation energy include that rebonding, which may have a barrier.", "from the edges of GaAs, eV": {"over_valence": 0.54, "under_conduction": 0.7}, "from the edges of In₀.₅Ga₀.₅P, eV": {"over_valence": 0.9, "under_conduction": 0.86}, "at the fixed atoms of charge 0": {"vertical_level_eV": 1.47, "relaxation_energy_eV": 0.92}, "eV in a cell of twice the area": 0.54}}], "U = E(q+1) + E(q−1) − 2E(q), in eV, by q": {"0": {"HSE06": -0.64, "HISS": -0.78, "TASK": -0.82, "r²SCAN": -0.59}}, "charge_states": [{"charge": "+1", "formation_energy_eV": {"HSE06": 0.67, "HISS": 0.48, "r²SCAN": 0.86}, "in_HSE06": {"net_spin_moment_mu_B": 0, "atoms": [{"atom": "H193", "bonds_angstrom": {"P125": 1.417}, "iao_charge": -0.02}, {"atom": "P125", "bonds_angstrom": {"H193": 1.417, "Ga117": 2.373, "In115": 2.539, "In131": 2.542}, "bond_angles_degrees": [99.2, 103.8, 107.2, 110.7, 116.4, 117.5], "iao_charge": -0.07, "iao_charge_in_the_clean_stack": -0.23}, {"atom": "Ga133", "bonds_angstrom": {"P141": 2.304, "P137": 2.325, "P121": 2.325}, "bond_angles_degrees": [117.7, 118.6, 120.9], "iao_charge": 0.27, "iao_charge_in_the_clean_stack": 0.15}], "new_bonds_angstrom": {"P125–H193": 1.42}, "broken_bonds_angstrom": {"P125–Ga133": 3.42}, "largest_move_of_a_host_atom_angstrom": {"within 5 Å": 0.62, "beyond": 0.12}, "included_correction_for_periodic_images_eV": 0.04, "near_atoms_angstrom": {"P142": [1.03, -1.07, 1.07], "Ga134": [-0.27, -2.49, -0.34], "Ga149": [-0.24, 0.35, 2.51], "H193": [0.3, 2.23, -1.26], "P122": [-1.55, -1.1, -1.79], "P137": [-1.6, 1.76, 1.1], "In131": [2.64, 0.26, -0.33], "P125": [1.23, 1.51, -2.05], "In129": [-3.1, 0.34, -0.4], "Ga117": [-0.28, 0.2, -3.32], "Ga133": [-0.57, 3.54, 0.03], "P138": [-1.57, -3.9, 1.07], "P154": [-1.57, -1.05, 3.9], "In148": [2.57, -2.48, 2.5], "P126": [1.03, -3.88, -1.78], "P157": [1.04, 1.75, 3.92], "P139": [4.1, 1.76, 1.06], "P141": [1.09, 4.69, 1.15], "P121": [-1.57, 4.6, -1.78], "In115": [2.64, 3.21, -3.29]}}, "change of HSE06's formation energy in a cell of twice the area, eV": 0.02, "higher_forms_without_the_electronic_search": {"HSE06": [{"eV_higher": 0.05, "net_spin_moment_mu_B": 0, "new_bonds_angstrom": {"P125–H193": 1.41, "In131–H193": 2.1}, "broken_bonds_angstrom": {"P125–In131": 3.44}}], "r²SCAN": [{"eV_higher": 0.05, "net_spin_moment_mu_B": 0, "new_bonds_angstrom": {"P125–H193": 1.43}, "broken_bonds_angstrom": {"Ga117–P125": 3.37}}, {"eV_higher": 0.09, "net_spin_moment_mu_B": 0, "new_bonds_angstrom": {"In129–H193": 2.08, "P137–H193": 1.42}, "broken_bonds_angstrom": {"In129–P137": 3.38}}]}}, {"charge": "0", "formation_energy_eV": {"HSE06": 1.86, "HISS": 1.96, "r²SCAN": 1.79}, "in_HSE06": {"net_spin_moment_mu_B": 1, "atoms": [{"atom": "H193", "bonds_angstrom": {"P142": 1.476}, "iao_charge": -0.03}, {"atom": "In148", "bonds_angstrom": {"P140": 2.538, "P156": 2.54, "P158": 2.542, "P142": 2.818}, "bond_angles_degrees": [104.4, 106.3, 110.1, 110.3, 112.8, 112.9], "iao_charge": 0.2, "iao_charge_in_the_clean_stack": 0.3}], "new_bonds_angstrom": {"P142–H193": 1.48}, "largest_move_of_a_host_atom_angstrom": {"within 5 Å": 0.36, "beyond": 0.03}, "hirshfeld_spins": {"In148": 0.26, "P142": 0.12, "H193": 0.1, "P158": 0.06}, "hyperfine_couplings_MHz": [{"atom": "In148", "isotope": "In-115", "isotropic": 2668.2, "principal_values": [2565.2, 2567.3, 2872.0]}, {"atom": "H193", "isotope": "H-1", "isotropic": 322.3, "principal_values": [321.6, 321.8, 323.5]}, {"atom": "P142", "isotope": "P-31", "isotropic": 166.9, "principal_values": [136.6, 181.1, 182.9]}, {"atom": "P158", "isotope": "P-31", "isotropic": 107.5, "principal_values": [87.8, 89.6, 145.0]}], "localised_orbitals": [{"eV": 0.56, "spin": "up", "filling": 1.0, "share_on_the_near_atoms": 0.64, "largest_shares": {"In148": 0.24, "H193": 0.12, "P142": 0.12, "P158": 0.06}}, {"eV": 1.46, "spin": "down", "filling": 0.0, "share_on_the_near_atoms": 0.62, "largest_shares": {"In148": 0.21, "H193": 0.11, "P142": 0.1, "P158": 0.05}}], "included_correction_for_periodic_images_eV": 0.0, "near_atoms_angstrom": {"H193": [0.0, 0.0, 0.0], "P142": [0.84, -0.88, 0.84], "P137": [-1.58, 1.76, 1.07], "Ga149": [-0.3, 0.38, 2.56], "Ga134": [-0.3, -2.59, -0.4], "P122": [-1.57, -1.12, -1.81], "P125": [1.05, 1.76, -1.79], "In131": [2.67, 0.36, -0.42], "In129": [-3.08, 0.32, -0.37], "Ga133": [-0.25, 3.15, -0.35], "Ga117": [-0.25, 0.32, -3.18], "In148": [2.55, -2.46, 2.43], "P154": [-1.58, -1.08, 3.92], "P138": [-1.57, -3.95, 1.06], "P157": [1.06, 1.76, 3.93], "P126": [1.05, -3.95, -1.8], "P139": [4.13, 1.76, 1.07], "P158": [1.04, -3.91, 3.87], "P156": [4.1, -1.07, 3.89], "P140": [4.1, -3.92, 1.05]}}, "change of HSE06's formation energy in a cell of twice the area, eV": 0.01, "higher_forms_without_the_electronic_search": {"HSE06": [{"eV_higher": 0.08, "net_spin_moment_mu_B": 1, "new_bonds_angstrom": {"P125–H193": 1.55, "Ga133–H193": 1.77}, "broken_bonds_angstrom": {"P125–Ga133": 3.32}}], "r²SCAN": [{"eV_higher": 0.04, "net_spin_moment_mu_B": 1, "new_bonds_angstrom": {"P125–H193": 1.55, "Ga133–H193": 1.76}, "broken_bonds_angstrom": {"P125–Ga133": 3.31}}, {"eV_higher": 0.1, "net_spin_moment_mu_B": 1, "new_bonds_angstrom": {"Ga117–H193": 1.75, "P125–H193": 1.58}, "broken_bonds_angstrom": {"Ga117–P125": 3.32}}, {"eV_higher": 0.19, "net_spin_moment_mu_B": 1, "new_bonds_angstrom": {"P125–H193": 1.42}, "broken_bonds_angstrom": {"Ga117–P125": 3.76}}, {"eV_higher": 0.29, "net_spin_moment_mu_B": 1, "new_bonds_angstrom": {"P125–H193": 1.51, "In131–H193": 1.92}, "broken_bonds_angstrom": {"P125–In131": 3.43}}]}}, {"charge": "−1", "formation_energy_eV": {"HSE06": 2.4, "HISS": 2.65, "r²SCAN": 2.13}, "in_HSE06": {"net_spin_moment_mu_B": 0, "atoms": [{"atom": "H193", "bonds_angstrom": {"Ga117": 1.707}, "iao_charge": -0.21}, {"atom": "P105", "bonds_angstrom": {"Ga97": 2.364, "Ga101": 2.375, "In113": 2.509}, "bond_angles_degrees": [101.1, 102.3, 108.7], "iao_charge": -0.25, "iao_charge_in_the_clean_stack": -0.18}, {"atom": "Ga117", "bonds_angstrom": {"H193": 1.707, "P122": 2.36, "P125": 2.38, "P110": 2.386}, "bond_angles_degrees": [86.2, 86.3, 86.9, 117.2, 118.5, 123.1], "iao_charge": 0.14, "iao_charge_in_the_clean_stack": 0.15}], "new_bonds_angstrom": {"Ga117–H193": 1.71}, "broken_bonds_angstrom": {"P105–Ga117": 2.84}, "largest_move_of_a_host_atom_angstrom": {"within 5 Å": 0.63, "beyond": 0.1}, "included_correction_for_periodic_images_eV": 0.04, "near_atoms_angstrom": {"P142": [1.03, -1.08, 1.08], "H193": [1.2, -0.94, -1.88], "Ga149": [-0.26, 0.34, 2.47], "Ga134": [-0.27, -2.51, -0.35], "P137": [-1.56, 1.76, 1.06], "In131": [2.53, 0.31, -0.42], "P122": [-1.63, -1.14, -1.72], "P125": [1.05, 1.88, -1.73], "Ga117": [0.12, -0.01, -2.82], "In129": [-3.12, 0.36, -0.37], "Ga133": [-0.28, 3.23, -0.34], "P154": [-1.57, -1.07, 3.9], "In148": [2.57, -2.49, 2.47], "P138": [-1.56, -3.94, 1.08], "P157": [1.04, 1.75, 3.89], "P126": [1.03, -3.91, -1.78], "P139": [4.1, 1.72, 1.04], "P110": [1.14, -1.05, -4.72], "P105": [-1.52, 1.57, -4.52], "In113": [-3.03, 3.12, -3.26], "Ga97": [-3.03, 0.39, -5.9], "Ga101": [-0.31, 3.12, -5.87]}}, "change of HSE06's formation energy in a cell of twice the area, eV": 0.0, "higher_forms_without_the_electronic_search": {"HSE06": [{"eV_higher": 0.07, "net_spin_moment_mu_B": 0, "new_bonds_angstrom": {"In131–H193": 2.01}}], "r²SCAN": [{"eV_higher": 0.07, "net_spin_moment_mu_B": 0, "new_bonds_angstrom": {"In116–H193": 2.14, "In131–H193": 2.0}}, {"eV_higher": 0.61, "net_spin_moment_mu_B": 0, "new_bonds_angstrom": {"P125–H193": 1.5}}, {"eV_higher": 0.82, "net_spin_moment_mu_B": 0, "new_bonds_angstrom": {"Ga117–H193": 1.54}, "broken_bonds_angstrom": {"Ga117–P125": 3.96}}]}}], "agreement_of_the_functionals": {"formation_energies_of_one_sign": "3 of 3"}, "run_times": ["r²SCAN relaxation in our DFT code (192 atoms): 93 s on 16 vCPUs (AMD EPYC).", "search of the defect's forms with the learned potential PET-MAD, 2 runs (193 atoms): 254 to 297 s each on 16 vCPUs (AMD EPYC).", "r²SCAN single point with a search for lower states in our DFT code (192 atoms): 129 s on 32 vCPUs (AMD EPYC).", "r²SCAN rough single points on the proposed forms in our DFT code, 3 runs (193 atoms): 207 to 237 s each on 16 vCPUs (AMD EPYC 9755).", "r²SCAN relaxation in our DFT code, 24 runs (193 atoms): 11 to 21 s each on one H100.", "relaxations with a learned potential, and not DFT, 6 runs (193 atoms): 3 to 10 s each on one shared H100.", "r²SCAN single point with a search for lower states in our DFT code, 3 runs (193 atoms): 14 to 18 s each on one H100.", "HSE06 relaxation in our DFT code (192 atoms): 200 s on 32 vCPUs (AMD EPYC).", "HSE06 single point with a search for lower states in our DFT code (192 atoms): 57 s on one H200.", "HSE06 relaxation in our DFT code, 10 runs (193 to 385 atoms): 18 to 93 s each on one H100.", "HSE06 single point with a search for lower states in our DFT code, 6 runs (193 atoms): 49 to 54 s each on one H100.", "HISS single point with a search for lower states in our DFT code, 3 runs (193 atoms): 64 to 66 s each on one H100.", "HISS single point with a search for lower states in our DFT code (192 atoms): 77 s on one H200.", "TASK single point with a search for lower states in our DFT code, 3 runs (193 atoms): 15 to 17 s each on one H100.", "TASK single point with a search for lower states in our DFT code (192 atoms): 100 s on 32 vCPUs (AMD EPYC)."]}